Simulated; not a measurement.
{"formula": "Sc3MoC4", "space_group": "Immm", "property": "orbital make-up of the electronic states", "method": {"name": "r²SCAN, with Löwdin's projections of the states", "program": "our DFT code", "known_error": "In our tests on 61 crystals, our DFT code and VASP agreed within 0.05 eV on a centre and 1 point on a share nine times in ten, but another choice of orbitals often changes a share by 10 to 60% of itself, and typically moves a centre by 0.1 eV, or by 0.3 for an early metal's d and 0.7 for a metal's p."}, "notes": ["Our DFT code projects the states on free atoms' orbitals, made orthogonal by Löwdin's method, and our own script averages over energy, so counts and shares are approximate.", "A shell's centre is the mean energy of the middle 80% of its filled states, over all its element's atoms, and its marks are the means around their 10% and 90% points. Its count includes its share of the bonds, so a formally empty shell has one too.", "Energies are from the Fermi level, and states are counted down to −17 eV. A shell may have gaps between its marks, so its centre is a mean and needn't be a level. Weight in a distant band can pull a mark far out, and the centre too.", "Densities of states are of both spins, and are converged to about 5%, except beside narrow peaks and in dips. Those at the Fermi level are averaged over about 0.1 eV, so beside a steep edge they take in its tail.", "The rest of the states lies in shells that aren't named, such as most elements' outer s, or in no orbital, as between the atoms. Most metals' empty p shells aren't projected on, so their neighbours' counts and shares take in part of that weight.", "The d shell of Sc is wide enough to take in part of the neighbours' states, so its weight in the filled states and at the Fermi level can be too high.", "The remaining notes are on the crystal's structure and ground state.", "r²SCAN can give a metal moments that are too large, or that the real one lacks, and can choose the wrong order."], "structure": {"cell": {"a": 3.397, "b": 4.547, "c": 12.366}, "sites": [["Sc", "2a", 0, 0, 0], ["Sc", "4j", 0.5, 0, 0.3083], ["Mo", "2c", 0.5, 0.5, 0], ["C", "8l", 0, 0.3407, 0.3724]], "relaxed_in": "r²SCAN", "starting_structure": "a calculated one from the Alexandria database"}, "values": {"filled_shells": {"Sc 3d": {"electrons_per_atom": 1.8, "centre_eV": -2.67, "lower_mark_eV": -8.4, "upper_mark_eV": -0.4}, "Mo 4d": {"electrons_per_atom": 5.1, "centre_eV": -2.48, "lower_mark_eV": -6.5, "upper_mark_eV": -0.5}, "C 2p": {"electrons_per_atom": 3.3, "centre_eV": -4.34, "lower_mark_eV": -8.8, "upper_mark_eV": -1.1}}, "states_at_the_fermi_level_per_eV_per_atom": 0.33, "mean_states_per_eV_per_atom_in_ranges_from_the_fermi_level": {"−1.5 to 0 eV": 0.48, "−0.3 to 0 eV": 0.52, "0 to 0.3 eV": 0.24, "0 to 1.5 eV": 0.34}, "shares_at_the_fermi_level_percent": {"Sc 3d": 37, "C 2p": 32, "Mo 4d": 26, "the rest": 5}, "states_at_the_fermi_level_per_eV_per_atom_of_its_element": {"Sc 3d": 0.32, "Mo 4d": 0.69, "C 2p": 0.22}}, "ground_state": {"method": "r²SCAN", "program": "our DFT code", "energy_above_hull_meV_per_atom": 80, "magnetic_order": "antiferromagnetic"}, "notes_on_the_results": {"notes": ["Within 1.5 eV of the Fermi level the density of states, per eV and atom and averaged over about 0.1 eV, is highest (0.57) at −0.50 eV. It stays above half of that from −2.53 to +0.08 eV, which reaches beyond those 1.5 eV. Within 1.5 eV of the Fermi level it is lowest (0.22) at +0.20 eV."]}, "run_times": {"this_property": ["Our DFT code, r²SCAN single point with density of states (16 atoms, 484 k-points, 3,200-point k-mesh for the density of states, spin-polarised): 94 s on 16 vCPUs (AMD EPYC)."]}}